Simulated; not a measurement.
{"formula": "AuInS2", "space_group": "Ibam", "property": "orbital make-up of the electronic states", "method": {"name": "r²SCAN+rVV10, with Löwdin's projections of the states", "program": "our DFT code", "known_error": "In our tests on 61 crystals, our DFT code and VASP agreed within 0.05 eV on a centre and 1 point on a share nine times in ten, but another choice of orbitals often changes a share by 10 to 60% of itself, and typically moves a centre by 0.1 eV, or by 0.3 for an early metal's d and 0.7 for a metal's p."}, "notes": ["Our DFT code projects the states on free atoms' orbitals, made orthogonal by Löwdin's method, and our own script averages over energy, so counts and shares are approximate.", "A shell's centre is the mean energy of the middle 80% of its filled states, over all its element's atoms, and its marks are the means around their 10% and 90% points. Its count includes its share of the bonds, so a formally empty shell has one too.", "Energies are from the valence-band top, and states are counted down to −12 eV, or −17 for In 5s, In 5p and S 3p. A shell may have gaps between its marks, so its centre is a mean and needn't be a level. Weight in a distant band can pull a mark far out, and the centre too.", "The shares of the highest filled and the lowest empty state are means over any states that are degenerate with them. Those within 0.3 eV can differ, since a flatter band nearby can outweigh that state.", "The rest of the states lies in shells that aren't named, such as most elements' outer s, or in no orbital, as between the atoms. Most metals' empty p shells aren't projected on, so their neighbours' counts and shares take in part of that weight.", "These states are calculated without spin–orbit coupling, which would split Au 5d and In 5p.", "The remaining notes are on the crystal's structure and ground state.", "The gap in r²SCAN+rVV10 is typically 20 to 30% too narrow, by our tests."], "structure": {"cell": {"a": 6.471, "b": 8.847, "c": 6.653}, "sites": [["Au", "4c", 0, 0, 0], ["In", "4b", 0.5, 0, 0.25], ["S", "8j", 0.2056, 0.351, 0]], "relaxed_in": "r²SCAN+rVV10", "starting_structure": "a calculated one from the Alexandria database"}, "values": {"filled_shells": {"Au 5d": {"electrons_per_atom": 9.6, "centre_eV": -3.05, "lower_mark_eV": -5.0, "upper_mark_eV": -1.5}, "In 5s": {"electrons_per_atom": 1.0, "centre_eV": -6.52, "lower_mark_eV": -13.7, "upper_mark_eV": -2.9}, "In 5p": {"electrons_per_atom": 1.5, "centre_eV": null, "lower_mark_eV": null, "upper_mark_eV": -1.8}, "S 3p": {"electrons_per_atom": 4.6, "centre_eV": -3.32, "lower_mark_eV": -6.0, "upper_mark_eV": -1.3}}, "shares_within_0.3_eV_of_the_valence_band_top_percent": {"Au 5d": 41, "S 3p": 30, "In 5p": 2, "the rest": 27}, "shares_within_0.3_eV_of_the_conduction_band_bottom_percent": {"In 5s": 32, "S 3p": 30, "Au 5d": 6, "In 5p": 5, "the rest": 27}, "shares_of_the_highest_filled_state_percent": {"Au 5d": 40, "S 3p": 29, "In 5p": 2, "the rest": 29}, "shares_of_the_lowest_empty_state_percent": {"In 5s": 28, "S 3p": 26, "Au 5d": 11, "In 5p": 8, "the rest": 28}}, "ground_state": {"method": "r²SCAN+rVV10", "program": "our DFT code", "energy_above_hull_meV_per_atom": 29, "magnetic_order": "none"}, "notes_on_the_results": {"notes": ["Part of In 5p lies far down, among the s bands, which pull its lower mark down to −13.6 eV, and can pull its centre too, which comes out at −6.40 eV, so neither is given as a value.", "The remaining notes are on the crystal's structure and ground state.", "The crystal lies 29 meV per atom above another structure of this formula, one from OQMD in space group R-3m."]}, "run_times": {"this_property": ["Our DFT code, r²SCAN+rVV10 single point with density of states (8 atoms, 6×6×6 k-mesh, 12×12×12 k-mesh for the density of states): 19 s on 16 vCPUs (AMD EPYC)."]}}